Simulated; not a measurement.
{"formula": "Rb2As2P", "space_group": "Fmmm", "property": "band gap", "method": {"name": "HSE06, without phonons or spin–orbit coupling, but for the values that name the coupling", "program": "dft", "known_error": "In our tests on 150 semiconductors to which it gave 1 to 4 eV, HSE06 missed the measured gap by 0.3 eV on average, and was up to about 1 eV too narrow in ionic ones."}, "notes": ["Coordinates of k are in the reciprocal axes of the conventional cell."], "values": {"band_gap_eV": 1.03, "gap_type": "direct", "valence_top_at": "zone-boundary point k = (0, 1, 0)", "conduction_bottom_at": "zone-boundary point k = (0, 1, 0)", "least_direct_gap_eV": 1.03, "band_gap_with_spin_orbit_eV": 1.03}, "structure": {"cell": {"a": 8.911, "b": 9.972, "c": 15.076}, "sites": [["Rb", "8f", 0.25, 0.25, 0.25], ["Rb", "8h", 0, 0.2339, 0], ["As", "16n", 0.2222, 0, 0.4206], ["P", "8i", 0, 0, 0.346]], "relaxed_in": "r²SCAN+rVV10", "starting_structure": "a calculated one from the Open Quantum Materials Database"}, "ground_state": {"method": "r²SCAN+rVV10", "program": "dft", "energy_above_hull_meV_per_atom": 19, "band_gap_eV": 0.69, "magnetic_order": "none"}, "notes_on_the_results": {"notes": ["Spin–orbit coupling doesn't change the gap in r²SCAN on this structure, and so is taken not to change HSE06's."]}, "run_times": {"this_property": ["HSE06 single point with band energies (10 atoms, 45 k-points, bands at 6 k-points): 11 s on 16 vCPUs (AMD EPYC).", "r²SCAN single point, 2 runs (10 atoms): 4 s (32 k-points) and 8 s (128 k-points) on 4 vCPUs (AMD EPYC).", "r²SCAN single point with band energies (10 atoms, 75 k-points, bands at 71 k-points): 5 s on 16 vCPUs (AMD EPYC).", "r²SCAN single point with band energies (10 atoms, 75 k-points, bands at 5 k-points): 5 s on 4 vCPUs (AMD EPYC).", "r²SCAN+SOC single point with band energies (10 atoms, 45 k-points, with a search for the band edges over many further k-points): 25 s on 16 vCPUs (Intel Xeon).", "Together these used 12 vCPU-minutes.", "Of these, the runs added for a study of the band edges with spin–orbit coupling (methods run: r²SCAN, r²SCAN+SOC) used 9.1 vCPU-minutes.", "A calculation may also rest on runs that weren't added for it."]}}